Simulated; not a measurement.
{"formula": "Cd4TeSe3", "space_group": "P-43m", "property": "point defect", "of": {"defect": "Te on Cd's site"}, "method": {"name": "DD-RSH-CAM supercell at one k-point, with the atoms relaxed from where r²SCAN+rVV10 left them after a search in PBEsol, and corrected for its size, with r²SCAN+rVV10's changes of energy in a larger supercell of 96 atoms", "program": "VASP 6.6.1, with our DFT code for the band gap and the permittivities, and pydefect 0.10.1 for the correction", "known_error": "This sort of defect wasn't checked systematically, but donors' levels deeper than 0.1 eV were 0.4 eV from measured ones on average, and anion vacancies' 0.2 eV; those tests had no larger supercell and no relaxation in the hybrid."}, "notes": ["Charges from +4 to −2 were calculated, in a supercell of 48 atoms whose images lie 10.7 Å apart. There, at one mean-value k-point, away from Γ, VASP relaxed 28 defect structures with PBEsol, and then, with r²SCAN+rVV10, the best at each charge that the defect held. A relaxation stops, often at its first step in the second functional, once it is predicted to gain under 4 meV more in the first or 8 meV in the second, and that gain is counted. One that runs out of steps may have up to 50 meV left. The size correction (after Kumagai and Oba) uses a static permittivity of 10.2.", "The remaining notes are on the crystal's structure and ground state.", "Without spin–orbit coupling, a narrow gap in r²SCAN+rVV10 of a compound of Sb, Te, Hg or Tl can be too wide as well as too narrow.", "With spin–orbit coupling a gap in r²SCAN+rVV10 is usually too narrow, so it needn't be nearer the real one than the gap without."], "caution": "Some of these results are doubtful; see the notes after them.", "structure": {"cell": {"a": 6.206}, "sites": [["Cd", "4e", 0.2589, 0.2589, 0.2589], ["Te", "1a", 0, 0, 0], ["Se", "3c", 0, 0.5, 0.5]], "relaxed_in": "r²SCAN+rVV10", "starting_structure": "an ordered model of a disordered alloy, made by putting other elements into a structure from the Materials Project or the Crystallography Open Database and relaxing it with the learned potential PET-OMat"}, "values": {"host_band_gap_eV": 1.84, "stable_charges": [2, 1, 0], "transition_levels": [{"charges": "+2/+1", "above_valence_band_eV": 0.63, "below_conduction_band_eV": 1.21}, {"charges": "+1/0", "above_valence_band_eV": 0.87, "below_conduction_band_eV": 0.97}], "capture_of_a_carrier": {"charge_before": 1, "captures": "electron", "zero_phonon_line_eV": 0.97, "relaxation_energy_eV": 0.57, "mean_phonon_energy_meV": 17, "huang_rhys_factor": 34.0, "classical_barrier_to_nonradiative_capture_eV": 0.07, "emission_peak_if_radiative_eV": null, "emission_width_at_300_K_eV": null}}, "ground_state": {"method": "r²SCAN+rVV10", "program": "our DFT code", "energy_above_hull_meV_per_atom": 11, "magnetic_order": "none"}, "notes_on_the_results": {"notes": ["VASP then relaxed the perfect cell and five of the defect's structures in DD-RSH-CAM, on the same lattice but without dispersion forces. The perfect cell's atoms hardly moved. The valence-band top is the perfect cell's highest level, moved by r²SCAN's step from its k-point to the true top, and the gap of 1.8 eV is DD-RSH-CAM's by our DFT code. These values leave out spin–orbit coupling, which narrows the ground state's gap by 0.16 eV. DD-RSH-CAM's share of exact exchange falls from 100% at short range to 15% at long range, which is the inverse of the crystal's electronic permittivity, and is half way between at 0.4 Å.", "With r²SCAN+rVV10, VASP also relaxed the states that are stable or nearly so in a larger supercell, of 96 atoms whose images lie 15.2 Å apart, and corrected them likewise. That changed their energies by −0.04 eV at +2, −0.02 eV at +1, −0.03 eV at 0, 0.00 eV at −1 and +0.08 eV at −2. DD-RSH-CAM wasn't run in that cell, and its energies at those charges are given the same changes.", "As the Fermi level rises through the gap, the defect's charge goes from +2 to +1, then 0. (+2/+1) lies 0.63 eV above the valence-band top and 1.21 eV below the conduction-band bottom. (+1/0) lies 0.87 eV above the valence-band top and 0.97 eV below the conduction-band bottom. No negative state was found to be stable in the gap (though the crossing (0/−1) lies only 0.09 eV inside the conduction band).", "Counting from the valence-band top, the study from r²SCAN+rVV10's energies, in HSE06's gap of 1.4 eV, has (+2/+1) at 0.34 eV; (+1/0) at 0.61 eV. That puts (+2/+1) 1.06 eV and (+1/0) 0.79 eV below HSE06's conduction-band bottom.", "At a charge of +2, it has 3 Se at 2.72 Å and 1 Te at 2.80 Å, where Cd had 3 Se at 2.66 Å and 1 Te at 2.78 Å. At a charge of +1, with one unpaired electron and 84% of the atoms' spin on one Te and one Se, it has 3 Se at 2.72 to 3.16 Å and 1 Te at 2.80 Å, where Cd had 3 Se at 2.66 Å and 1 Te at 2.78 Å, and lies 0.6 Å off the site. At a charge of 0, it has 2 Se at 2.74 Å and 1 Te at 2.81 Å, where Cd had 3 Se at 2.66 Å and 1 Te at 2.78 Å, and lies 1.0 Å off the site.", "At a charge of −2 it can rearrange, but the best such structure that was found misses being stable by 0.19 eV where it comes nearest: it has 1 Se at 2.55 Å and 1 Cd at 2.76 Å, where Cd had 3 Se at 2.66 Å and 1 Te at 2.78 Å, and lies 1.7 Å off the site, and one Se atom has moved 1.4 Å away from the defect's site.", "The defect's own relaxation in DD-RSH-CAM gained 0.04 eV at +2, 0.02 eV at +1, 0.02 eV at 0, 0.01 eV at −1 and 0.01 eV at −2.", "At a charge of +1 the defect can capture an electron from the conduction-band bottom, which frees 0.97 eV. The atoms then move, by 5.4 amu^½ Å in mass-weighted distance, and give 0.57 eV to phonons, so the emission peaks at 0.41 eV. Of that relaxation, 0.09 eV is the correction for the cell's size, mostly for the ions' polarisation beyond it. The motion and its forces are only those within the cell. By the forces that set off that motion, the phonons' mean energy is 17 meV, and so the Huang–Rhys factor is 34. That makes the band 0.23 eV wide at half its height in the cold, and 0.41 eV at 300 K. The two states' parabolas cross 0.07 eV up, which is the classical barrier to capture without light. Any error in DD-RSH-CAM's gap passes into these energies. Stiff modes rule the phonons' mean energy, so the Huang–Rhys factor is a lower bound. By these energies so much of what the capture frees goes to phonons that it would hardly give light, so its peak and width are only for information. This hybrid's light wasn't checked against measurement.", "Places off the site weren't searched at a charge of +4, and so small an ion may lie lower at one. Only the nearest neighbours are listed, so longer bonds may be left out.", "Another form of this crystal is 3 meV per atom lower, so this one may be unstable to a distortion that this supercell can't hold."]}, "run_times": {"this_property": ["Our DFT code, r²SCAN DFPT permittivity and Born charges with their ground state (8 atoms, 5×5×5 k-mesh, 7×7×7 k-mesh for the density and further k-points of its own for the field's response): 64 s on 16 vCPUs (AMD EPYC).", "Our DFT code, RPA@r²SCAN dielectric matrix at one q-point with its ground state (8 atoms, 4 k-points, 997 empty bands, 150 eV screening cutoff): 13 s on 16 vCPUs (AMD EPYC).", "Our DFT code, DD-RSH-CAM single point (8 atoms, 54 k-points): 17 s on 16 vCPUs (AMD EPYC).", "Our DFT code, DD-RSH-CAM's screened stand-in single point with band energies (8 atoms, 54 k-points, bands at 1 k-point): 37 s on 16 vCPUs (Intel Xeon).", "Our DFT code, r²SCAN single point, 2 runs (8 atoms): 8 s (54 k-points) and 12 s (256 k-points) on 4 vCPUs (AMD EPYC).", "Our DFT code, r²SCAN single point with band energies, 3 runs (8 atoms, 5×5×5 k-mesh): from 9 s (bands at 2 k-points) to 17 s (bands at 36 k-points) on 4 vCPUs (AMD EPYC), summing to 36 s.", "Our DFT code, HSE06 single point with band energies (8 atoms, 54 k-points, bands at 1 k-point): 26 s on 16 vCPUs (AMD EPYC).", "Our DFT code, r²SCAN DFPT Γ-point phonons, permittivity and Born charges with their ground state (8 atoms, 5×5×5 k-mesh, 7×7×7 k-mesh for the density and further k-points of its own for the field's response): 76 s on 16 vCPUs (AMD EPYC).", "pydefect, finite-size charge corrections, 34 runs: 2 to 4 s each on 4 vCPUs, summing to 84 s.", "Its runs, timed or not, include those on the perfect crystal, and the semilocal search for the defect's structures."]}}